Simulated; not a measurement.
{"formula": "Hf2ZrIrCu2Al3", "space_group": "Amm2", "property": "Mössbauer parameters", "of": {"nucleus": "193Ir"}, "method": {"name": "r²SCAN", "program": "dft", "known_error": "These runs use's own PAW data, which differ from the ground state's."}, "notes": ["Spin–orbit coupling is left out, which can move the gradients at and beside Hf and Ir. In our tests it moved some heavy elements' by next to nothing, and Bi's in Bi₂Se₃ by over half."], "structure": {"cell": {"a": 4.069, "b": 11.307, "c": 6.488}, "sites": [["Hf", "4d", 0, 0.2095, 0], ["Zr", "2a", 0, 0, 0.3697], ["Ir", "2a", 0, 0, 0.7945], ["Cu", "4e", 0.5, 0.1685, 0.2897], ["Al", "2b", 0.5, 0, 0.0378], ["Al", "4e", 0.5, 0.123, 0.6666]], "relaxed_in": "r²SCAN", "starting_structure": "a calculated one from the Open Quantum Materials Database"}, "values": {"sites": {"Ir": {"isomer_shift_mm_per_s": 1.39, "quadrupole_splitting_mm_per_s": -2.15, "Vzz_1e21_V_per_m2": -13.9, "asymmetry": 0.06, "Vzz_axis": "along a"}}}, "ground_state": {"method": "r²SCAN", "program": "dft", "energy_above_hull_meV_per_atom": 2, "magnetic_order": "none"}, "notes_on_the_results": {"notes": ["The parameters are for atoms at rest. Velocities are for the γ ray of 73 keV. The splitting has the sign of eQVzz, for the ground level's tabulated quadrupole moment Q of +751 mb (Stone, IAEA, INDC(NDS)-0833, 2021).", "By Löwdin's projections in the DFT code, Ir's d orbitals hold 8.09 electrons, and dxy + dx²−y² − (dxz + dyz)/2 − dz² is −0.05, with z along the axis of Vzz. These counts move charge from anions to cations, so they compare only between sites with like neighbours, and to about 0.03 electron. A positive imbalance makes Vzz more positive, but uneven p orbitals, which aren't counted, often outweigh it.", "The isomer shift is against Ir metal, from the density at the nucleus by a straight line that is fitted to the measured shifts of 7 sites. So few sites make the known error itself unsure, and five of them are complex ions, which we calculated in salts of our own choice."]}, "run_times": {"this_property": ["r²SCAN single point with electric field gradients (9 atoms, 2,800 k-points): 7.7 min on 4 vCPUs (Intel Xeon).", "r²SCAN single point with electric field gradients on a coarser k-mesh as a check (9 atoms, 1,300 k-points): 1.8 min on 4 vCPUs (Intel Xeon).", "r²SCAN single point (9 atoms, 648 k-points): 63 s on 4 vCPUs (AMD EPYC).", "Together these used 42 vCPU-minutes."]}}